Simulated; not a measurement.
{"formula": "BeS", "space_group": "P6_3mc", "property": "lattice thermal conductivity", "of": {"temperature_K": 300}, "method": {"name": "the phonons' Boltzmann equation with three-phonon, four-phonon and isotope scattering, and wave-like tunnelling between branches, on forces from r²SCAN", "program": "The DFT code, phono3py 4.13 and FourPhonon 1.3, with our own scripts for the force constants", "known_error": "In our test of r²SCAN near 300 K on 44 crystals that are bonded in three dimensions, it lay typically 13% above single crystals' measured values and 50% above polycrystals', and one in ten was off by a factor of 2."}, "notes": ["The conductivity is a mean over directions, for the perfect lattice as it is at 0 K, whether or not that survives to this temperature.", "The force constants were fitted to the forces in 108 randomly displaced supercells, with Born charges found by perturbation theory with r²SCAN.", "The strongest bonds set the cubic forces' share, which says little of a loosely held atom.", "The carriers' medians are weighted by the heat that each mode carries, and that of the free path needn't be the product of the other two. These medians follow whichever modes still carry the heat, so more scattering can raise them.", "Branches are counted from the lowest at each wavevector.", "The phonons' mesh has 3,971 wavevectors, and a listed mode's share of the heat is that of all its equivalent wavevectors together. The modes nearest Γ also stand for the longer waves that the mesh misses, so their shares, and those of the lowest frequencies, depend on the mesh.", "The grains' walls are taken to scatter every phonon.", "Wavevectors q are in the reciprocal axes of the conventional cell.", "The remaining notes are on the crystal's structure and ground state.", "The gap in r²SCAN is typically 20 to 30% too narrow, by our tests."], "structure": {"cell": {"a": 3.434, "c": 5.661}, "sites": [["Be", "2b", "1/3", "2/3", 0], ["S", "2b", "1/3", "2/3", 0.374]], "relaxed_in": "r²SCAN", "starting_structure": "a calculated one from the Alexandria database"}, "values": {"conductivity_W_per_m_K": 120, "conductivity_by_axis_W_per_m_K": {"a": 120, "b": 120, "c": 120}, "isotopically_pure_conductivity_W_per_m_K": 130, "conductivity_in_100_nm_grains_W_per_m_K": 47, "frequency_below_which_heat_is_carried_in_100_nm_grains_cm-1": {"50%": 206, "90%": 286}, "percent_of_heat_by_the_lowest_three_branches_in_100_nm_grains": 64, "lattice_thermal_diffusivity_mm2_per_s": 57, "isochoric_heat_capacity_MJ_per_m3_K": 2.08, "heat_carriers": {"median_free_path_nm": 150, "median_speed_km_per_s": 4.8, "median_lifetime_ps": 28, "percent_of_heat_capacity_that_carries_half_the_heat": 4.0}, "frequency_below_which_heat_is_carried_cm-1": {"50%": 147, "90%": 261}, "percent_of_heat_by_frequency_cm-1": {"0 to 50": 9, "50 to 100": 22, "100 to 150": 20, "150 to 200": 15, "200 to 250": 20, "250 to 300": 10, "over 300": 4}, "percent_of_heat_by_branch": {"1": 26, "2": 26, "3": 25, "4": 12, "5": 8, "6": 1, "7 to 12": 1}, "modes_that_carry_the_most_heat": [{"branch": 3, "at": "q = (1/19, 0, 0)", "equivalent_wavevectors": 6, "frequency_cm-1": 54, "speed_km_per_s": 9.0, "lifetime_ps": 290, "percent_of_heat": 3.9}, {"branch": 3, "at": "q = (1/19, 0, 1/11)", "equivalent_wavevectors": 12, "frequency_cm-1": 70, "speed_km_per_s": 8.6, "lifetime_ps": 160, "percent_of_heat": 3.3}, {"branch": 2, "at": "q = (1/19, 0, 1/11)", "equivalent_wavevectors": 12, "frequency_cm-1": 47, "speed_km_per_s": 6.0, "lifetime_ps": 300, "percent_of_heat": 3.0}, {"branch": 1, "at": "q = (1/19, 0, 0)", "equivalent_wavevectors": 6, "frequency_cm-1": 29, "speed_km_per_s": 4.9, "lifetime_ps": 470, "percent_of_heat": 1.9}, {"branch": 1, "at": "q = (1/19, 0, 1/11)", "equivalent_wavevectors": 12, "frequency_cm-1": 41, "speed_km_per_s": 5.1, "lifetime_ps": 250, "percent_of_heat": 1.9}, {"branch": 2, "at": "q = (1/19, 0, 0)", "equivalent_wavevectors": 6, "frequency_cm-1": 32, "speed_km_per_s": 5.3, "lifetime_ps": 290, "percent_of_heat": 1.4}, {"branch": 3, "at": "q = (0, 0, 1/11)", "equivalent_wavevectors": 2, "frequency_cm-1": 53, "speed_km_per_s": 9.8, "lifetime_ps": 260, "percent_of_heat": 1.3}, {"branch": 3, "at": "q = (2/19, 1/19, 1/11)", "equivalent_wavevectors": 24, "frequency_cm-1": 142, "speed_km_per_s": 7.8, "lifetime_ps": 50, "percent_of_heat": 1.3}], "heat_capacity_weighted_anharmonic_linewidth_percent_of_frequency": 0.32, "cubic_forces_at_classical_thermal_displacements_percent_of_harmonic": 15, "four_phonon_percent_of_heat_carrying_phonons_scattering": 4, "tunnelling_percent_of_conductivity": 0}, "ground_state": {"method": "r²SCAN", "program": "dft", "energy_above_hull_meV_per_atom": 8, "magnetic_order": "none"}, "notes_on_the_results": {"notes": ["The conductivity would be 6% higher without four-phonon scattering, and 7% lower in the relaxation-time approximation.", "Our own correction for the longest sound waves, which phono3py's mesh samples poorly, gives 8% of the conductivity.", "By the fitted force constants, the lowest optical mode at Γ is 167 cm⁻¹, moving the atoms mostly perpendicular to c, with 81% of its kinetic energy on S and 19% on Be; and the lowest mode of the waves that double the cell, at A, is 125 cm⁻¹, moving the atoms mostly perpendicular to c, with 80% of its kinetic energy on S and 20% on Be. A mode can be low because its atoms are heavy, so these shares needn't show which atom is held most loosely.", "A separate calculation of its harmonic spectrum, by frozen waves, found no imaginary mode at its own wavevectors.", "The remaining notes are on the crystal's structure and ground state.", "The crystal lies 8 meV per atom above another structure of this formula, a measured one (COD 9008836) in space group F-43m."]}, "run_times": {"this_property": ["Drawing of randomly displaced supercells: 1 s on 4 vCPUs (AMD EPYC).", "r²SCAN single point, 108 runs: from 5 s (20 atoms, 18 k-points) to 14 s (32 atoms, 18 k-points) on 4 vCPUs (AMD EPYC), summing to 15 min.", "r²SCAN single point, 4 runs (32 atoms, 36 k-points): 6 to 7 s each on 16 vCPUs (AMD EPYC), summing to 26 s.", "r²SCAN DFPT permittivity and Born charges with their ground state (4 atoms, 196 k-points, further k-points of its own for the field's response): 12 s on 4 vCPUs (AMD EPYC).", "phono3py and FourPhonon, phonon Boltzmann transport with three-phonon scattering and randomly sampled four-phonon processes, after a fit of force constants to given forces (4 atoms, 3,971 three-phonon q-points): 4.5 min on 16 vCPUs (AMD EPYC).", "Together these used 2.4 vCPU-hours."]}}